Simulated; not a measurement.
{"series": "Displacing an atom X, bonded to 4 A, in crystals AX of the wurtzite structure, with the kick's direction fixed (about 3° off [1 1 −2 0], 38° from pointing at a bonded neighbour)", "what_changes": "the crystal", "about": "These values are gathered from the members' own records, and the series may have further members that aren't given here. A pair of members is compared in the methods that have both. The methods disagree on it if two put it in opposite orders, each by more than any stated margin, and it's otherwise too close to tell if one is within that margin. Signs are counted likewise. A percentage is null where the mean size is within the margin. Agreement between methods doesn't show that they're right.", "quantities": [{"quantity": "the threshold displacement energy for any lasting damage, in eV", "methods_and_checks": ["Molecular dynamics in r²SCAN, in VASP, from rest, in cells of about 140 to 200 atoms. The damage may be among any of the crystal's elements, and not only the struck one. In tetrahedral semiconductors this method passed its check against measurements. It sets r²SCAN's least threshold for a vacancy and an interstitial, over 10 to 16 directions, against one study's least threshold for each atom, as measured by irradiation with electrons: Si in Si, 10.4 against 12.9 eV (−19%, Loferski and Rappaport, Phys. Rev. 111, 432 (1958)); Ge in Ge, 9.52 against 14.5 eV (−34%, Loferski and Rappaport, Phys. Rev. 111, 432 (1958)); C in diamond, 31.1 against 35 eV (−11%, Phys. Rev. B 14, 3690 (1976)); C in SiC (3C), 18 against 21 eV (−14%, Limoge, C. R. Physique 9, 370 (2008)); As in GaAs, 10.4 against 10 eV (+4%, Barry et al., IEEE Trans. Nucl. Sci. 37, 1726 (1990)); P in InP, 10.4 against 8 eV (+30%, Massarani and Bourgoin, Phys. Rev. B 34, 2470 (1986)); Ga in GaN, 23.7 against 19 eV (+25%, IEEE Trans. Nucl. Sci. (2002)). The median error is 19%, against a pass mark of 25%. Of the 13 pairs whose measured values differ by a factor of 1.5 or more, 11 are in the right order, against a mark of 80%, and the error in their log ratios is 32% of those ratios' size, against a mark of 50%. Our rule for an empty site was changed after InP's first results had been seen. That is 7 of the 14 atoms that were planned, and the rest were left out for their cost and their little use in chips. Indium in InP wasn't among them, as its two measurements disagree (3 to 4 eV, and 6.7), but our 10.4 eV is at least 55% over both, and with 6.7 the pairs' order would just miss its mark. Our damage may be among any element and has to last only a picosecond or less, whereas a measurement is put down to one element, and sees only defects that last far longer."], "members": [{"member": "N in AlN", "r²SCAN": 19.7}, {"member": "N in GaN", "note": "At 14.3 eV the total energy drifted by +0.6 eV, or 4% of the kick.", "r²SCAN": 15.0}]}, {"quantity": "the threshold displacement energy for a vacancy and an interstitial, in eV", "methods_and_checks": ["Molecular dynamics in r²SCAN, in VASP, from rest, in cells of about 140 to 200 atoms. The damage may be among any of the crystal's elements, and not only the struck one. In tetrahedral semiconductors this method passed its check against measurements. It sets r²SCAN's least threshold for a vacancy and an interstitial, over 10 to 16 directions, against one study's least threshold for each atom, as measured by irradiation with electrons: Si in Si, 10.4 against 12.9 eV (−19%, Loferski and Rappaport, Phys. Rev. 111, 432 (1958)); Ge in Ge, 9.52 against 14.5 eV (−34%, Loferski and Rappaport, Phys. Rev. 111, 432 (1958)); C in diamond, 31.1 against 35 eV (−11%, Phys. Rev. B 14, 3690 (1976)); C in SiC (3C), 18 against 21 eV (−14%, Limoge, C. R. Physique 9, 370 (2008)); As in GaAs, 10.4 against 10 eV (+4%, Barry et al., IEEE Trans. Nucl. Sci. 37, 1726 (1990)); P in InP, 10.4 against 8 eV (+30%, Massarani and Bourgoin, Phys. Rev. B 34, 2470 (1986)); Ga in GaN, 23.7 against 19 eV (+25%, IEEE Trans. Nucl. Sci. (2002)). The median error is 19%, against a pass mark of 25%. Of the 13 pairs whose measured values differ by a factor of 1.5 or more, 11 are in the right order, against a mark of 80%, and the error in their log ratios is 32% of those ratios' size, against a mark of 50%. Our rule for an empty site was changed after InP's first results had been seen. That is 7 of the 14 atoms that were planned, and the rest were left out for their cost and their little use in chips. Indium in InP wasn't among them, as its two measurements disagree (3 to 4 eV, and 6.7), but our 10.4 eV is at least 55% over both, and with 6.7 the pairs' order would just miss its mark. Our damage may be among any element and has to last only a picosecond or less, whereas a measurement is put down to one element, and sees only defects that last far longer."], "members": [{"member": "N in AlN", "r²SCAN": 19.7}, {"member": "N in GaN", "note": "At 14.3 eV the total energy drifted by +0.6 eV, or 4% of the kick.", "r²SCAN": 15.0}]}, {"quantity": "the energy stored in the relaxed damage that the weakest damaging kick leaves, in eV", "methods_and_checks": ["Single points in VASP, without spin, on the damage that r²SCAN's molecular dynamics left, relaxed in r²SCAN. The members' damage may be of different kinds. These energies haven't been checked against measurements."], "members": [{"member": "N in AlN", "r²SCAN": 9.28, "PBEsol": 8.49, "RPBE": 8.81, "HSE06": 9.02}, {"member": "N in GaN", "note": "At 14.3 eV the total energy drifted by +0.6 eV, or 4% of the kick.", "r²SCAN": 7.48, "PBEsol": 6.75, "RPBE": 7.01, "HSE06": 7.42}], "agreement": {"margin": 0.2, "all methods": {"on_each_member's_sign": {"agree": 2, "disagree": 0}, "on_each_pair's_order": {"agree": 1, "disagree": 0}}, "PBEsol against r²SCAN": {"on_each_member's_sign": {"agree": 2, "disagree": 0}, "on_each_pair's_order": {"agree": 1, "disagree": 0}, "mean_difference": -0.76, "mean_absolute_difference_as_percent_of_the_mean_size": 9.1, "mean_absolute_difference_in_changes_between_members_as_percent_of_their_mean_size": 3.3}, "RPBE against r²SCAN": {"on_each_member's_sign": {"agree": 2, "disagree": 0}, "on_each_pair's_order": {"agree": 1, "disagree": 0}, "mean_difference": -0.47, "mean_absolute_difference_as_percent_of_the_mean_size": 5.6, "mean_absolute_difference_in_changes_between_members_as_percent_of_their_mean_size": 0.0}, "HSE06 against r²SCAN": {"on_each_member's_sign": {"agree": 2, "disagree": 0}, "on_each_pair's_order": {"agree": 1, "disagree": 0}, "mean_difference": -0.16, "mean_absolute_difference_as_percent_of_the_mean_size": 1.9, "mean_absolute_difference_in_changes_between_members_as_percent_of_their_mean_size": 11.1}}}]}